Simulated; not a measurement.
{"formula": "Mg(NO3)3", "space_group": "Cc", "property": "magnetic ground state among collinear orders", "method": {"name": "r²SCAN", "program": "dft", "known_error": "On oxides and halides that come out as metals without a U in our tests, it told rightly whether a magnet has a net moment or is an antiferromagnet in 25 of 44, and gave moments to 32 of 38 that have no magnetic order. Its competing phases and elements may have used any of our builds. Put on one zero, their energies agreed within 0.13 meV per atom in nine of ten, but about one magnetic run in fifty ended in another state."}, "notes": ["The moments are spins alone, and a site's is that within a sphere whose radius is about 0.4 of its atom's shortest bond.", "A label such as O1 counts that element's sites, in the structure's order.", "r²SCAN can give a metal moments that are too large, or that the real one lacks, and can choose the wrong order."], "caution": "Some of these results are doubtful; see the notes after them.", "values": {"magnetic_order": "ferromagnetic", "kind_of_order_is_decided_in_this_method": false, "net_moment_μB_per_formula_unit": 1.0, "magnetisation_T": 0.067, "site_moments_μB": {"O1": 0.05, "O2": 0.04, "O3": 0.11, "O4": 0.05, "O5": 0.14, "O6": 0.09, "O7": 0.05, "O8": 0.04, "O9": 0.05}, "spin_polarisation_at_fermi_level_percent": -100, "whole_band_gap_of_the_insulating_spin_eV": 4.1, "list_of_orders": [{"order": "parallel spins", "energy_meV_per_magnetic_atom": 0}, {"order": "no moments", "energy_meV_per_magnetic_atom": 45}]}, "structure": {"cell": {"a": 13.819, "b": 6.774, "c": 8.842, "beta": 122.26}, "sites": [["Mg", "4a", 0, 0.2199, 0], ["N", "4a", 0.0671, 0.1684, 0.7185], ["N", "4a", 0.2491, 0.3878, 0.2039], ["N", "4a", 0.432, 0.0399, 0.7252], ["O", "4a", 0.0256, 0.1051, 0.8052], ["O", "4a", 0.0565, 0.0692, 0.5924], ["O", "4a", 0.1179, 0.3276, 0.7572], ["O", "4a", 0.1736, 0.2707, 0.1828], ["O", "4a", 0.2382, 0.5094, 0.582], ["O", "4a", 0.3382, 0.4017, 0.3563], ["O", "4a", 0.3603, 0.0629, 0.1023], ["O", "4a", 0.4681, 0.0029, 0.3857], ["O", "4a", 0.4718, 0.1928, 0.6979]], "relaxed_in": "r²SCAN", "starting_structure": "a calculated one from the Alexandria database"}, "ground_state": {"method": "r²SCAN", "program": "dft", "energy_above_hull_meV_per_atom": 94}, "notes_on_the_results": {"notes": ["By their coarse meshes of k-points, the list's energies can be several meV off.", "The polarisation is averaged over about 0.1 eV, and is negative since it favours the minority spin.", "The magnetic order is undecided, since a rougher run with opposed spins, which are slight within the atomic spheres, ended near or below parallel spins and wasn't followed up. The values are for the lowest of the other states.", "No state is clearly lower than this one, of those found from ten collinear starts. The list's distances and energies, per magnetic atom, are from rougher runs with fewer k-points, on the structure relaxed from parallel spins. With the two compared states relaxed and with the full k-points, the best other state lies 43 meV per magnetic atom higher. One rougher run, whose opposed spins are slight within the atomic spheres, ended 2.9 meV per magnetic atom above parallel spins, and isn't counted among the other states. So parallel spins may lead by less or not at all. The atoms that count as magnetic here are 1/3 of the O.", "The ground state's Fermi level lies about 0.1 eV below a gap of about 3.6 eV, with 2 holes between them for every 26 atoms. It is a half-metal, with its gap in the majority spin. The crystal's carriers and moments are those of holes in its anions' p bands. A functional without exact exchange spreads such holes too far, and so can a hybrid on the same symmetric structure. A real crystal would probably trap them, on single anions or in bonds between two, and not be a magnetic metal."]}}